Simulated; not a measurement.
{"formula": "MnAuZn3", "space_group": "Cmcm", "property": "relaxed structure and formation energy", "method": {"name": "r²SCAN", "program": "our DFT code", "known_error": "On magnetic metals in our tests, it missed measured formation enthalpies by 0.08 eV per atom and volumes by 2% on average. Its competing phases and elements may have used any of our builds. Put on one zero, their energies agreed within 0.13 meV per atom in nine of ten, but about one magnetic run in fifty ended in another state."}, "notes": ["A learned potential took the relaxation's first steps, and DFT finished it. No distortion of lower symmetry was looked for, except any that an order of spins or orbitals brings, so the crystal may be unstable against one.", "The values with spin–orbit coupling rest on a further run, with no atom moved and the spins started along c. All the others leave it out. In our tests on six compounds, our DFT code and VASP differed by 0.01 eV per atom on average in the coupling's effect on the formation energy.", "The hull is built from a list of measured and predicted phases of these elements, in the same method. Most of those were relaxed by a learned potential and then loosely by DFT, which in a few left the potential's cell as it was.", "In our tests the cohesive energies of 22 transition metals missed by 0.4 eV per atom on average, and a compound carries its elements' errors in proportion.", "The states at the Fermi level are averaged over about 0.1 eV.", "A label such as Zn1 counts that element's sites, in the structure's order.", "The formation energy is relative to antiferromagnetic δ-Mn (lower in r²SCAN than its usual form), fcc Au and hcp Zn.", "Our list of phases has no other structure of this formula, so none was compared.", "r²SCAN can give a metal moments that are too large, or that the real one lacks, and can choose the wrong order."], "caution": "Some of these results are doubtful; see the notes after them.", "values": {"formation_energy_eV_per_atom": -0.152, "energy_above_hull_meV_per_atom": 40, "cohesive_energy_eV_per_atom": 2.37, "band_gap_eV": 0.0, "states_at_fermi_level_per_eV_per_atom": 0.34, "unenhanced_sommerfeld_coefficient_mJ_per_K2_per_mol_of_atoms": 0.81, "density_g_per_cm3": 10.01, "volume_Å3_per_atom": 14.86, "magnetic_order": "antiferromagnetic", "kind_of_order_is_decided_in_this_method": true, "net_moment_μB_per_formula_unit": 0.0, "formation_energy_with_spin_orbit_eV_per_atom": -0.165, "band_gap_with_spin_orbit_eV": 0.0, "states_at_fermi_level_with_spin_orbit_per_eV_per_atom": 0.34, "dimensions_of_bonding": 3, "is_polar": false, "nearest_neighbours_Å": {"Zn–Zn": 2.64, "Au–Zn": 2.72, "Mn–Zn": 2.72}, "neighbours": {"Mn": "8 Zn at 2.72 to 2.81 Å and 4 Au at 2.77 Å [cuboctahedron]", "Au": "8 Zn at 2.72 to 2.85 Å and 4 Mn at 2.77 Å [cuboctahedron]", "Zn1": "8 Zn (2 at 2.69, 2 at 2.74 and 4 at 2.77 Å), 2 Mn at 2.72 Å and 2 Au at 2.79 Å [cuboctahedron]", "Zn2": "4 Au (2 at 2.72 and 2 at 2.73 Å), 4 Zn at 2.77 Å and 4 Mn (2 at 2.80 and 2 at 2.81 Å) [cuboctahedron]", "Zn3": "8 Zn (2 at 2.64, 2 at 2.69 and 4 at 2.77 Å), 2 Mn at 2.77 Å and 2 Au at 2.85 Å [cuboctahedron]"}, "shortest_distances_of_other_pairs_Å": {"Mn–Mn": 3.9, "Au–Au": 3.9}, "lowest_mixture_of_other_formulas": [{"formula": "AuZn3", "space_group": "Pm-3n", "share_of_atoms": 0.533, "formation_energy_eV_per_atom": -0.18, "structure_is_from": "the Materials Project"}, {"formula": "MnZn3", "space_group": "Pm-3m", "share_of_atoms": 0.267, "formation_energy_eV_per_atom": -0.101, "structure_is_from": "the Materials Project"}, {"formula": "Mn2Au", "space_group": "I4/mmm", "share_of_atoms": 0.2, "formation_energy_eV_per_atom": -0.344, "structure_is_from": "the Materials Project"}], "energy_above_that_mixture_meV_per_atom": 40}, "structure": {"cell": {"a": 3.922, "b": 19.417, "c": 3.903}, "sites": [["Mn", "4c", 0, 0.1466, 0.25], ["Au", "4c", 0, 0.3479, 0.25], ["Zn", "4c", 0, 0.5495, 0.25], ["Zn", "4c", 0, 0.7498, 0.25], ["Zn", "4c", 0, 0.9544, 0.25]], "relaxed_in": "r²SCAN", "before_relaxation": {"source": "a calculated one from the Alexandria database", "space_group": "Cmcm", "cell": {"a": 4.108, "b": 17.966, "c": 4.12}, "sites": [["Mn", "4c", 0, 0.1486, 0.25], ["Au", "4c", 0, 0.3483, 0.25], ["Zn", "4c", 0, 0.5512, 0.25], ["Zn", "4c", 0, 0.7498, 0.25], ["Zn", "4c", 0, 0.9529, 0.25]]}}, "notes_on_the_results": {"notes": ["In its magnetic order, a distortion strains the crystal by up to 0.5%, which is averaged out in the structure that is given."]}, "run_times": {"relaxation_and_ground_state": ["The learned potential PET-OMat, first guess at the structure, which DFT may not use (10 atoms): 12 s on 4 vCPUs (AMD EPYC).", "Our DFT code, r²SCAN single point, 14 runs (spin-polarised): from 8 s (10 atoms, 60 k-points) to 37 s (10 atoms, 280 k-points, light settings) on 4 vCPUs, summing to 4.7 min.", "Our DFT code, r²SCAN single point, 18 runs (spin-polarised): from 13 s (20 atoms, 140 k-points, light settings) to 54 s (20 atoms, 288 k-points) on 16 vCPUs, summing to 7.2 min.", "Our DFT code, r²SCAN relaxation, 13 runs (spin-polarised): from 18 s (20 atoms, 120 k-points, 2 steps) to 2.6 min (20 atoms, 288 k-points, 7 steps) on 16 vCPUs, summing to 11 min.", "Our DFT code, r²SCAN single point with band energies (20 atoms, 288 k-points, bands at 226 k-points, spin-polarised): 92 s on 16 vCPUs (AMD EPYC).", "Our DFT code, r²SCAN single point with density of states (20 atoms, 72 k-points, 576-point k-mesh for the density of states, spin-polarised): 63 s on 16 vCPUs (AMD EPYC).", "Our DFT code, r²SCAN+SOC single point with density of states (20 atoms, 72 k-points, 576-point k-mesh for the density of states): 2.2 min on 16 vCPUs (AMD EPYC).", "Together these used 6.5 vCPU-hours."]}}